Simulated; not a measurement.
{"material": "amorphous Be₀.₉Zr₀.₁O₁.₁ on GaN", "family": "amorphous insulators on GaN and silicon carbide", "design": {"channel": "GaN", "host": "Be", "guest": "Zr", "share": 0.1, "nitrogen": 0}, "what": "one cell of amorphous Be₀.₉Zr₀.₁O₁.₁", "formula": "Be60Zr7O74", "method": "Quenched from the melt with the learned potential PET-MAD, which also gave the vibrations, and relaxed with its cell in r²SCAN (our DFT code). The gap with vibrations is from one snapshot, so its difference from the gap at rest is noisy. A gap is at Γ. It passes over one filled level for every 20 anions, and up to as many empty ones that are spread over fewer than ten atoms. The optical permittivity is from r²SCAN in VASP.", "check_against_measurements": {"summary": "Barriers for holes were compared with 18 photoemission values from three groups, mostly of simple oxides on GaN. A change of insulator within one group's values was 0.63 eV off, against 1.03 eV for predicting no change, but among the metal oxides alone it was hardly better than predicting no change. Barriers for electrons failed the same check (1.6 eV off, no better than no change), and oxynitrides, the interface's own dipole and the other properties are unchecked.", "properties": {"barrier for holes": {"bar": "missed, with an error in a change of 0.63 eV, where 0.5 was allowed and predicting no change gives 1.03", "least_change_taken_as_resolved": "0.65 eV"}}, "failed": {"barrier for electrons": "an error in a change of 1.63 eV, against a bar of 0.50 and 1.60 for predicting no change"}}, "known_limit": "Against 12 measured cases on GaN and SiC, ten of this method's conduction edges were within about 0.8 eV, as often high as low. MgO's was about 3 eV too low, and that of an oxide of Al and Ti 1.5 eV too high. So a change in the barrier for electrons between insulators was no better than predicting none.", "caveats": ["By our own rule, a cell is partly crystallised if its cations' strongest Bragg peak is over half a perfect crystal's. Glassy ones have 0.15 to 0.4 of it, and some lie between.", "The hybrid's gaps of these glasses can miss those of real films by about 2 eV either way. Silica's is 9.9 eV against a measured 8.9 (Afanas'ev and Stesmans, 2000), and MgO's barriers on GaN are 2.3 eV for holes and 0.1 for electrons, against a measured 1.2 and 2.8 (Supardan and colleagues, 2019)."], "quench_ps": 14.7, "partly_crystallised": false, "density_g_cm3": 3.052, "optical_permittivity_zz": 3.027, "gap_ev": {"r2scan": 5.109, "hse06": 6.319, "dielectric_dependent_pbe0": 7.93, "dielectric_dependent_pbe0_with_vibrations": 7.766}, "cations": {"Be": {"anions_around": 3.667, "median_bond_angstrom": 1.621}, "Zr": {"anions_around": 6.857, "median_bond_angstrom": 2.124}}, "largest_force_left_ev_angstrom": 0.049, "structure_from_learned_potential": {"lattice_angstrom": [[10.888, 0.0, 0.0], [0.0, 10.888, 0.0], [0.0, 0.0, 10.888]], "sites_fractional": [["Be", 0.4363, 0.0041, 0.8357], ["Be", 0.1016, 0.8908, 0.1226], ["Be", 0.7109, 0.5759, 0.526], ["Be", 0.6958, 0.7194, 0.0223], ["O", 0.1674, 0.8763, 0.5104], ["O", 0.8358, 0.0176, 0.637], ["Be", 0.3935, 0.9419, 0.1916], ["Be", 0.2812, 0.4566, 0.8512], ["Zr", 0.6005, 0.265, 0.497], ["Zr", 0.0476, 0.8144, 0.3664], ["Be", 0.6372, 0.7552, 0.478], ["O", 0.3228, 0.732, 0.3445], ["O", 0.3015, 0.5241, 0.7273], ["O", 0.7476, 0.8531, 0.5001], ["O", 0.9686, 0.797, 0.6063], ["O", 0.2072, 0.3749, 0.3347], ["O", 0.0136, 0.1675, 0.5659], ["O", 0.7346, 0.1869, 0.9919], ["Be", 0.948, 0.2571, 0.4488], ["O", 0.9439, 0.3801, 0.6828], ["Be", 0.1496, 0.2506, 0.3583], ["O", 0.0778, 0.4997, 0.1224], ["Be", 0.9363, 0.6613, 0.6386], ["Be", 0.2799, 0.7326, 0.1981], ["Be", 0.9071, 0.2893, 0.1945], ["O", 0.1139, 0.1744, 0.9495], ["Be", 0.0903, 0.6788, 0.8265], ["O", 0.4231, 0.2501, 0.3738], ["O", 0.5752, 0.821, 0.9827], ["Be", 0.7979, 0.5161, 0.1358], ["O", 0.7622, 0.3917, 0.8556], ["O", 0.0851, 0.0059, 0.2135], ["Be", 0.7166, 0.1229, 0.6648], ["Be", 0.978, 0.0863, 0.2837], ["O", 0.4724, 0.2518, 0.1061], ["Be", 0.4543, 0.3214, 0.9736], ["Be", 0.5261, 0.5602, 0.8935], ["Zr", 0.0471, 0.4808, 0.3057], ["Be", 0.6321, 0.3627, 0.7851], ["O", 0.1335, 0.928, 0.9876], ["Be", 0.3154, 0.6737, 0.7482], ["Be", 0.5854, 0.9533, 0.0332], ["O", 0.1394, 0.9686, 0.7274], ["O", 0.6783, 0.6418, 0.3835], ["Be", 0.8373, 0.8622, 0.6117], ["Be", 0.005, 0.2692, 0.9288], ["O", 0.7056, 0.0017, 0.3418], ["Be", 0.2794, 0.9406, 0.0189], ["Be", 0.5764, 0.4509, 0.115], ["Be", 0.3497, 0.1082, 0.4037], ["O", 0.0077, 0.601, 0.7446], ["O", 0.1346, 0.78, 0.2013], ["O", 0.454, 0.3188, 0.6224], ["Be", 0.6498, 0.9866, 0.2169], ["O", 0.9397, 0.9922, 0.403], ["O", 0.7621, 0.8281, 0.7433], ["Be", 0.7511, 0.5117, 0.9372], ["Zr", 0.5893, 0.7583, 0.7621], ["Be", 0.986, 0.4441, 0.0221], ["O", 0.5457, 0.2696, 0.8588], ["O", 0.5526, 0.4874, 0.7665], ["Be", 0.7768, 0.3233, 0.9958], ["O", 0.3391, 0.9107, 0.892], ["Be", 0.7621, 0.6967, 0.2768], ["Be", 0.3516, 0.5934, 0.3237], ["Be", 0.8013, 0.1004, 0.0859], ["O", 0.7094, 0.2725, 0.6703], ["O", 0.8333, 0.7819, 0.9941], ["O", 0.7039, 0.427, 0.0645], ["O", 0.3233, 0.5894, 0.1847], ["O", 0.8493, 0.147, 0.2117], ["Zr", 0.2029, 0.1, 0.6139], ["O", 0.6288, 0.4525, 0.4905], ["Zr", 0.3575, 0.8392, 0.485], ["O", 0.9728, 0.3964, 0.4578], ["Be", 0.9266, 0.6786, 0.9884], ["Be", 0.7724, 0.9641, 0.7521], ["O", 0.0182, 0.2304, 0.3101], ["O", 0.6057, 0.0791, 0.5695], ["O", 0.3094, 0.0545, 0.1052], ["Be", 0.5188, 0.286, 0.2488], ["O", 0.3497, 0.8261, 0.1026], ["Be", 0.2028, 0.2422, 0.8618], ["O", 0.636, 0.2277, 0.3165], ["O", 0.7109, 0.074, 0.8091], ["Zr", 0.4511, 0.5131, 0.6119], ["O", 0.065, 0.684, 0.9635], ["O", 0.7261, 0.9729, 0.0958], ["O", 0.9172, 0.2111, 0.8137], ["O", 0.2132, 0.1503, 0.4282], ["O", 0.3739, 0.0306, 0.5346], ["O", 0.5369, 0.8575, 0.4477], ["O", 0.5215, 0.9952, 0.1676], ["O", 0.614, 0.6646, 0.5989], ["O", 0.389, 0.1136, 0.7429], ["Be", 0.4485, 0.1114, 0.0824], ["O", 0.9086, 0.0311, 0.9787], ["Be", 0.6179, 0.1501, 0.9052], ["O", 0.1901, 0.757, 0.7648], ["Be", 0.61, 0.5109, 0.3555], ["Be", 0.1039, 0.8489, 0.6428], ["Be", 0.2267, 0.0383, 0.2248], ["O", 0.8154, 0.1904, 0.4562], ["O", 0.8744, 0.4337, 0.2364], ["O", 0.3277, 0.3184, 0.8745], ["O", 0.6612, 0.6235, 0.912], ["Be", 0.8172, 0.9087, 0.3792], ["O", 0.2571, 0.5383, 0.9633], ["O", 0.8662, 0.7944, 0.3015], ["O", 0.0569, 0.6374, 0.394], ["O", 0.5486, 0.4393, 0.2515], ["O", 0.722, 0.646, 0.1535], ["Be", 0.6387, 0.9598, 0.4711], ["Be", 0.2048, 0.8878, 0.8329], ["O", 0.385, 0.5018, 0.4276], ["Be", 0.9026, 0.0804, 0.5228], ["O", 0.1578, 0.2391, 0.7248], ["Be", 0.0063, 0.4661, 0.7787], ["O", 0.4771, 0.4741, 0.0105], ["Be", 0.4263, 0.2549, 0.7632], ["Be", 0.7548, 0.149, 0.3293], ["Be", 0.4761, 0.0391, 0.641], ["O", 0.8443, 0.5753, 0.5733], ["O", 0.8785, 0.5462, 0.0045], ["O", 0.9218, 0.31, 0.0466], ["Be", 0.8327, 0.9138, 0.0196], ["Be", 0.3534, 0.5312, 0.0625], ["Be", 0.9159, 0.4552, 0.566], ["O", 0.4323, 0.6848, 0.8616], ["Be", 0.1403, 0.5814, 0.0266], ["Be", 0.0564, 0.0493, 0.9679], ["Be", 0.3411, 0.3716, 0.3816], ["O", 0.0552, 0.4052, 0.8935], ["Be", 0.8288, 0.1259, 0.8876], ["Be", 0.8297, 0.3176, 0.7518], ["O", 0.3836, 0.7105, 0.62], ["Be", 0.4274, 0.7963, 0.9662], ["Be", 0.0121, 0.2427, 0.6935], ["O", 0.5118, 0.9214, 0.7294], ["O", 0.327, 0.9835, 0.3142], ["O", 0.5162, 0.0572, 0.9536]]}, "structure_after_r2scan": {"lattice_angstrom": [[10.925, 0.24, -0.112], [0.24, 10.922, 0.112], [-0.112, 0.112, 10.785]], "sites_fractional": [["Be", 0.4368, 0.0071, 0.8354], ["Be", 0.1049, 0.8912, 0.1229], ["Be", 0.7138, 0.5768, 0.5249], ["Be", 0.6933, 0.7214, 0.0206], ["O", 0.172, 0.8602, 0.5081], ["O", 0.8359, 0.0134, 0.6393], ["Be", 0.3942, 0.9434, 0.193], ["Be", 0.2824, 0.4615, 0.848], ["Zr", 0.5999, 0.2683, 0.4958], ["Zr", 0.0478, 0.8093, 0.3708], ["Be", 0.6421, 0.758, 0.4753], ["O", 0.3428, 0.7292, 0.3409], ["O", 0.3042, 0.531, 0.7257], ["O", 0.7518, 0.8519, 0.4987], ["O", 0.974, 0.7937, 0.6064], ["O", 0.2016, 0.3715, 0.3339], ["O", 0.0116, 0.1632, 0.5693], ["O", 0.7341, 0.1876, 0.991], ["Be", 0.9466, 0.2537, 0.4516], ["O", 0.9382, 0.3776, 0.6857], ["Be", 0.1446, 0.2506, 0.361], ["O", 0.0752, 0.4972, 0.1221], ["Be", 0.9453, 0.6571, 0.6346], ["Be", 0.2855, 0.7355, 0.198], ["Be", 0.9072, 0.2875, 0.1983], ["O", 0.1126, 0.1703, 0.9537], ["Be", 0.0946, 0.6739, 0.8273], ["O", 0.4214, 0.2484, 0.374], ["O", 0.5747, 0.8224, 0.9864], ["Be", 0.797, 0.515, 0.1338], ["O", 0.7584, 0.3908, 0.8542], ["O", 0.0853, 0.011, 0.2054], ["Be", 0.717, 0.1207, 0.6665], ["Be", 0.9783, 0.0843, 0.2828], ["O", 0.4684, 0.2524, 0.1062], ["Be", 0.4511, 0.324, 0.9726], ["Be", 0.5237, 0.5639, 0.8922], ["Zr", 0.0436, 0.4807, 0.3071], ["Be", 0.6282, 0.3637, 0.7852], ["O", 0.1374, 0.9248, 0.9859], ["Be", 0.319, 0.6776, 0.7517], ["Be", 0.5846, 0.953, 0.0356], ["O", 0.1414, 0.9676, 0.7216], ["O", 0.681, 0.6436, 0.3801], ["Be", 0.8402, 0.8585, 0.6131], ["Be", 0.9996, 0.2615, 0.9328], ["O", 0.7065, 0.0072, 0.3438], ["Be", 0.2815, 0.9432, 0.0171], ["Be", 0.5763, 0.455, 0.1136], ["Be", 0.3477, 0.1079, 0.4068], ["O", 0.0201, 0.592, 0.7419], ["O", 0.1391, 0.7818, 0.2069], ["O", 0.4536, 0.3247, 0.6217], ["Be", 0.65, 0.9884, 0.219], ["O", 0.9416, 0.9884, 0.4033], ["O", 0.7615, 0.8226, 0.7402], ["Be", 0.7498, 0.5114, 0.9328], ["Zr", 0.5896, 0.756, 0.7576], ["Be", 0.9871, 0.4395, 0.0219], ["O", 0.5431, 0.2725, 0.8582], ["O", 0.5519, 0.492, 0.7652], ["Be", 0.7753, 0.3224, 0.9959], ["O", 0.3403, 0.9151, 0.8894], ["Be", 0.764, 0.6981, 0.2747], ["Be", 0.3573, 0.5893, 0.3183], ["Be", 0.8009, 0.0988, 0.0884], ["O", 0.7076, 0.2698, 0.6711], ["O", 0.8271, 0.7821, 0.9918], ["O", 0.7035, 0.4288, 0.0638], ["O", 0.3178, 0.5901, 0.1798], ["O", 0.8474, 0.1472, 0.2132], ["Zr", 0.2073, 0.1052, 0.6223], ["O", 0.6333, 0.4542, 0.4891], ["Zr", 0.3625, 0.8408, 0.4809], ["O", 0.9753, 0.391, 0.4597], ["Be", 0.921, 0.6765, 0.9832], ["Be", 0.7711, 0.9573, 0.7542], ["O", 0.0156, 0.2265, 0.311], ["O", 0.6054, 0.0812, 0.569], ["O", 0.3091, 0.0569, 0.101], ["Be", 0.5142, 0.2872, 0.2473], ["O", 0.3525, 0.829, 0.1042], ["Be", 0.1877, 0.2617, 0.8704], ["O", 0.6347, 0.233, 0.3151], ["O", 0.7113, 0.0697, 0.8116], ["Zr", 0.4484, 0.5178, 0.6084], ["O", 0.0579, 0.6849, 0.9626], ["O", 0.7253, 0.9744, 0.0979], ["O", 0.9146, 0.2064, 0.8165], ["O", 0.2139, 0.1552, 0.4371], ["O", 0.3744, 0.0263, 0.5366], ["O", 0.5408, 0.8637, 0.4467], ["O", 0.5209, 0.9935, 0.1704], ["O", 0.6184, 0.6666, 0.595], ["O", 0.3896, 0.1196, 0.7394], ["Be", 0.4454, 0.1135, 0.0816], ["O", 0.9093, 0.0264, 0.9848], ["Be", 0.6164, 0.1503, 0.9059], ["O", 0.19, 0.7569, 0.7681], ["Be", 0.6168, 0.5133, 0.3517], ["Be", 0.11, 0.8439, 0.6432], ["Be", 0.2246, 0.0424, 0.2177], ["O", 0.8152, 0.191, 0.4573], ["O", 0.8732, 0.4329, 0.237], ["O", 0.3233, 0.3221, 0.8745], ["O", 0.6589, 0.6254, 0.9093], ["Be", 0.8189, 0.9086, 0.3789], ["O", 0.2499, 0.5411, 0.9588], ["O", 0.8646, 0.7952, 0.2985], ["O", 0.0588, 0.6324, 0.398], ["O", 0.5467, 0.4469, 0.2502], ["O", 0.7251, 0.6457, 0.1514], ["Be", 0.6403, 0.9626, 0.4713], ["Be", 0.2041, 0.8881, 0.8345], ["O", 0.3773, 0.4958, 0.4271], ["Be", 0.9035, 0.077, 0.5258], ["O", 0.1531, 0.2433, 0.7281], ["Be", 0.0089, 0.4584, 0.7786], ["O", 0.4748, 0.4761, 0.007], ["Be", 0.4231, 0.259, 0.7619], ["Be", 0.7541, 0.1511, 0.3299], ["Be", 0.4784, 0.0399, 0.6397], ["O", 0.8494, 0.5774, 0.57], ["O", 0.8776, 0.5431, 0.9963], ["O", 0.9207, 0.3082, 0.0486], ["Be", 0.8321, 0.9115, 0.0238], ["Be", 0.3505, 0.5347, 0.0572], ["Be", 0.9167, 0.4532, 0.5652], ["O", 0.4315, 0.6881, 0.865], ["Be", 0.1372, 0.5831, 0.0312], ["Be", 0.0566, 0.0478, 0.9731], ["Be", 0.3347, 0.3678, 0.3842], ["O", 0.0601, 0.3919, 0.8955], ["Be", 0.828, 0.1217, 0.8886], ["Be", 0.8257, 0.3155, 0.7515], ["O", 0.3917, 0.7162, 0.6257], ["Be", 0.4302, 0.7989, 0.9663], ["Be", 0.0091, 0.2391, 0.695], ["O", 0.5145, 0.9247, 0.7322], ["O", 0.3242, 0.9875, 0.314], ["O", 0.5155, 0.0603, 0.9538]]}, "run_times": ["r²SCAN and HSE06 on the channel's crystal in our DFT code (4 atoms): 11 s on 16 vCPUs (Intel Xeon).", "melt, quench and vibrations of the glass with PET-MAD, 6 runs (141 atoms): 2,813 to 4,764 s each on 4 vCPUs (AMD EPYC).", "r²SCAN relaxation of the glass in our DFT code, 6 runs (141 atoms): 96 to 371 s each on 16 vCPUs (AMD EPYC, Intel Xeon).", "levels of the glass in our DFT code, once with HSE06 and twice with dielectric-dependent PBE0, 6 runs (141 atoms): 132 to 295 s each on 16 vCPUs (AMD EPYC, Intel Xeon).", "melt and quench of the insulator on the channel with PET-MAD, 10 runs (324 atoms): 792 to 4,879 s each on 16 vCPUs (AMD EPYC, Intel Xeon).", "r²SCAN relaxation of the stack in our DFT code, 10 runs (414 atoms): 320 to 986 s each on 16 vCPUs (AMD EPYC, Intel Xeon)."]}